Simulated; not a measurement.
{"formula": "La3PtIn", "space_group": "P2_1/m", "property": "magnetic ground state among collinear orders", "method": {"name": "r²SCAN", "program": "dft", "known_error": "On metals with no moment on V to Ni or in an f shell in our tests, it told rightly whether a magnet has a net moment or is an antiferromagnet in 4 of 7, gave moments to 7 of 18 that have no magnetic order, and made weak magnets' moments several times too large. Its competing phases and elements may have used any of our builds. Put on one zero, their energies agreed within 0.13 meV per atom in nine of ten, but about one magnetic run in fifty ended in another state."}, "notes": ["The moments are spins alone, and a site's is that within a sphere whose radius is about 0.4 of its atom's shortest bond.", "A label such as La3 counts that element's sites, in the structure's order.", "The polarisation is averaged over about 0.1 eV.", "The values leave out spin–orbit coupling."], "caution": "Some of these results are doubtful; see the notes after them.", "structure": {"cell": {"a": 7.382, "b": 4.485, "c": 9.533, "beta": 102.37}, "sites": [["La", "2e", 0.032, 0.25, 0.173], ["La", "2e", 0.5501, 0.25, 0.163], ["La", "2e", 0.6536, 0.25, 0.5862], ["Pt", "2e", 0.7253, 0.25, 0.9097], ["In", "2e", 0.1233, 0.25, 0.5856]], "relaxed_in": "r²SCAN", "starting_structure": "a calculated one from the Alexandria database"}, "values": {"magnetic_order": "ferromagnetic", "kind_of_order_is_decided_in_this_method": false, "net_moment_μB_per_formula_unit": 0.27, "magnetisation_T": 0.02, "site_moments_μB": {"La3": 0.08}, "spin_polarisation_at_fermi_level_percent": 0}, "ground_state": {"method": "r²SCAN", "program": "dft", "energy_above_hull_meV_per_atom": 100}, "notes_on_the_results": {"notes": ["The magnetic order is undecided, since the lowest states are too close to rank with confidence. The values are for one of them. DFT often gives a metal weak moments that the real one lacks, so this one's may not be real.", "This is the lowest state found from ten collinear starts. With the full k-points, and relaxed only where that promised a gain, the best other state, which has no moments, lies 1.2 meV per magnetic atom higher. Most of the moment lies outside the spheres of the atoms that count as magnetic, so these energies aren't couplings between those atoms' spins. The atoms that count as magnetic here are 1/3 of the La.", "Its states at the Fermi level have no value with spin–orbit coupling, since the ground state and the further runs with it and without it don't all have the same net moment, which may or may not be the coupling's doing."]}}